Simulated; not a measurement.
{"formula": "Y2FeAuC", "space_group": "P4/mmm", "property": "Mössbauer parameters", "of": {"nucleus": "197Au"}, "method": {"name": "r²SCAN", "program": "dft", "known_error": "Those of linear gold(I) were 11 to 38% too small, and those of square-planar gold(III) up to 1.9 mm/s off, most of all where the measured one is near zero. These runs use the DFT code's usual PAW data, as the ground state did."}, "notes": ["The hyperfine field rests on the calculated magnetic order, leaves out its orbital and dipolar parts, which can be as large, and isn't given as a value. It has hardly been tested at this nucleus, and may be several times off.", "Spin–orbit coupling is left out, which can move the gradients at and beside Au. In our tests it moved some heavy elements' by next to nothing, and Bi's in Bi₂Se₃ by over half.", "The gradients are those of the magnetic state, whose order, uneven filling of the orbitals or slight distortion can give a site a gradient or an asymmetry that the structure's symmetry forbids.", "The line was fitted to shifts from −1.47 to +2.45 mm/s, so one outside that range may be further off.", "The remaining notes are on the crystal's structure and ground state.", "r²SCAN can give a metal moments that are too large, or that the real one lacks, and can choose the wrong order."], "values": {"sites": {"Au": {"isomer_shift_mm_per_s": null, "quadrupole_splitting_mm_per_s": 0.22, "Vzz_1e21_V_per_m2": 2.11, "asymmetry": 0, "Vzz_axis": "along c", "contact_hyperfine_field_T": null}}}, "structure": {"cell": {"a": 4.981, "c": 3.738}, "sites": [["Y", "2e", 0, 0.5, 0.5], ["Fe", "1a", 0, 0, 0], ["Au", "1c", 0.5, 0.5, 0], ["C", "1b", 0, 0, 0.5]], "relaxed_in": "r²SCAN", "starting_structure": "a calculated one from the Alexandria database"}, "ground_state": {"method": "r²SCAN", "program": "dft", "energy_above_hull_meV_per_atom": 0, "magnetic_order": "antiferromagnetic"}, "notes_on_the_results": {"notes": ["The parameters are for atoms at rest. Velocities are for the γ ray of 77.3 keV. The splitting has the sign of eQVzz, for the ground level's tabulated quadrupole moment Q of +547 mb (Stone, IAEA, INDC(NDS)-0833, 2021).", "At Au the isomer shift comes out as +6.03 mm/s.", "At Au the calculation gives a contact hyperfine field of size 67.0 T.", "By Löwdin's projections in the DFT code, Au's d orbitals hold 9.61 electrons, and dxy + dx²−y² − (dxz + dyz)/2 − dz² is +0.01, with z along the axis of Vzz. These counts move charge from anions to cations, so they compare only between sites with like neighbours, and to about 0.03 electron. A positive imbalance makes Vzz more positive, but uneven p orbitals, which aren't counted, often outweigh it.", "The isomer shift is against a source in Pt, from the density at the nucleus by a straight line that is fitted to the measured shifts of 12 sites. It misses those by nearly a fifth of their range, so the shift isn't given as a value."]}, "run_times": {"this_property": ["r²SCAN single point with electric field gradients (10 atoms, 2,268 k-points, spin-polarised): 1.8 min on 16 vCPUs (Intel Xeon).", "r²SCAN single point with electric field gradients on a coarser k-mesh as a check (10 atoms, 972 k-points, spin-polarised): 4.9 min on 4 vCPUs (Intel Xeon).", "r²SCAN single point (10 atoms, 490 k-points, spin-polarised): 21 s on 16 vCPUs (AMD EPYC).", "Together these used 55 vCPU-minutes."]}}